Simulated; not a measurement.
{"formula": "AgCdInSe3", "space_group": "Cm", "property": "electronic permittivity and Born charges", "method": {"name": "HSE06 perturbation theory, with the ions held, on the structure from r²SCAN+rVV10", "program": "dft", "known_error": "In our tests of HSE06 on 19 crystals without moments, the electronic permittivity was typically 2% from the measured one, and at worst 35% too low."}, "notes": ["The structure's stability wasn't tested in HSE06.", "The remaining notes are on the crystal's structure and ground state.", "r²SCAN+rVV10 puts Cu's and Ag's filled d levels too high, so such a compound's gap is typically 0.6 to 1.1 eV too narrow, and can close."], "caution": "Some of these results are doubtful; see the notes after them.", "values": {"electronic_permittivity": null, "refractive_index": null, "principal_refractive_indices": null, "birefringence": null, "reflectance_below_the_gap": null, "electronic_polarisability_Å3_per_formula_unit": null, "electronic_permittivity_tensor": null, "born_charges_e": null}, "structure": {"cell": {"a": 14.226, "b": 4.26, "c": 6.13, "beta": 115.66}, "sites": [["Ag", "2a", 0, 0, 0], ["Cd", "2a", 0.3338, 0, 0.3316], ["In", "2a", 0.662, 0, 0.6448], ["Se", "2a", 0.1647, 0, 0.9035], ["Se", "2a", 0.498, 0, 0.2452], ["Se", "2a", 0.8305, 0, 0.5821]], "relaxed_in": "r²SCAN+rVV10", "starting_structure": "a calculated one, made by putting other elements into a structure from the Materials Project or the Crystallography Open Database and relaxing it with the learned potential PET-OMat"}, "ground_state": {"method": "r²SCAN+rVV10", "program": "dft", "energy_above_hull_meV_per_atom": 14, "magnetic_order": "none"}, "notes_on_the_results": {"notes": ["The numbers that follow are only as calculated, and are too unsure to count as results. The response to a field didn't converge with the k-points of our usual mesh, and no finer one was run.", "Electronic permittivity ε∞, with the ions held: 6.54 along b, and from 6.53 to 6.56 in the plane of a and c, with a mean of 6.55. Well below the gap and above the vibrations, the mean gives a refractive index of 2.558, and the birefringence is 0.005.", "Born charges in e, as means over directions: Ag +1.24, Cd +2.28, In +2.79 (principal values +2.52, +2.79 and +3.08), Se1 −2.22 (principal values −2.76, −2.36 and −1.53), Se2 −1.96 (principal values −2.49, −1.84 and −1.56), Se3 −2.14 (principal values −2.54, −2.20 and −1.69).", "Where the gap without exact exchange is narrow or closed, as it is here, HSE06's electronic permittivity can be far off."]}, "run_times": {"this_property": ["HSE06 single point (6 atoms, 48 k-points): 83 s on 16 vCPUs (AMD EPYC).", "HSE06 DFPT permittivity and Born charges with their ground state (6 atoms, 48 k-points): 7.7 min on 16 vCPUs (AMD EPYC).", "Together these used 2.4 vCPU-hours."]}}